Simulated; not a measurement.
{"formula": "Cs2RhSe2", "space_group": "Immm", "property": "relaxed structure and formation energy", "method": {"name": "r²SCAN+rVV10", "program": "dft"}, "notes": ["A learned potential took the relaxation's first steps, and DFT finished it. No distortion of lower symmetry was looked for, except any that an order of spins or orbitals brings, so the crystal may be unstable against one.", "The hull is built from a list of measured and predicted phases of these elements, in the same method. Most of those were relaxed by a learned potential and then loosely by DFT, which in a few left the potential's cell as it was.", "In our tests the cohesive energies of 22 transition metals missed by 0.4 eV per atom on average, and a compound carries its elements' errors in proportion.", "The formation energy is relative to bcc Cs, fcc Rh and trigonal Se.", "Our list of phases has no other structure of this formula, so none was compared.", "The calculation leaves out spin–orbit coupling, which is strong on Rh, and can change or remove the moments, and with them the order and any gap.", "r²SCAN+rVV10 can give a metal moments that are too large, or that the real one lacks, and can choose the wrong order."], "caution": "Some of these results are doubtful; see the notes after them.", "structure": {"cell": {"a": 3.818, "b": 7.807, "c": 10.576}, "sites": [["Cs", "4i", 0, 0, 0.3096], ["Rh", "2b", 0, 0.5, 0.5], ["Se", "4g", 0, 0.2027, 0]], "relaxed_in": "r²SCAN+rVV10", "before_relaxation": {"source": "a calculated one from the Alexandria database", "space_group": "Immm", "cell": {"a": 3.886, "b": 7.933, "c": 10.768}, "sites": [["Cs", "4i", 0, 0, 0.3098], ["Rh", "2b", 0, 0.5, 0.5], ["Se", "4g", 0, 0.1988, 0]]}}, "values": {"formation_energy_eV_per_atom": -0.937, "energy_above_hull_meV_per_atom": 41, "cohesive_energy_eV_per_atom": 3.49, "band_gap_eV": 0.0, "states_at_fermi_level_per_eV_per_atom": 0.19, "unenhanced_sommerfeld_coefficient_mJ_per_K2_per_mol_of_atoms": 0.44, "density_g_per_cm3": 5.55, "volume_Å3_per_atom": 31.53, "magnetic_order": "ferromagnetic", "kind_of_order_is_decided_in_this_method": false, "net_moment_μB_per_formula_unit": 1.0, "dimensions_of_bonding": 3, "is_polar": false, "nearest_neighbours_Å": {"Rh–Se": 2.48, "Cs–Se": 3.62}, "neighbours": {"Cs": "6 Se (4 at 3.62 and 2 at 3.64 Å)", "Rh": "4 Se at 2.48 Å [RhSe₄ square, angles 79 to 101°]", "Se": "2 Rh at 2.48 Å (101° apart) and 6 Cs (4 at 3.62 and 2 at 3.64 Å)"}, "shortest_distances_of_other_pairs_Å": {"Cs–Rh": 3.79, "Cs–Cs": 3.82, "Rh–Rh": 3.82}, "lowest_mixture_of_other_formulas": [{"formula": "CsRhSe2", "space_group": "R-3m", "share_of_atoms": 0.533, "formation_energy_eV_per_atom": -0.844, "structure_is_from": "Alexandria"}, {"formula": "Cs2Se", "space_group": "Pnma", "share_of_atoms": 0.4, "formation_energy_eV_per_atom": -1.319, "structure_is_from": "the Materials Project"}, {"formula": "Rh", "share_of_atoms": 0.067}], "energy_above_that_mixture_meV_per_atom": 41}, "notes_on_the_results": {"notes": ["The states at the Fermi level are averaged over about 0.1 eV. Its bands overlap so little that this average may be what gives it most of them, so they and the Sommerfeld coefficient are only rough.", "Another state ties with parallel spins, which are shown by convention.", "Through its 4 Se, Rh shares edges with 2 Rh. That count leaves out Cs.", "The magnetic order is undecided, since the lowest states are too close to rank with confidence.", "It has no gap, as the valence and conduction bands overlap, by at least 0.13 eV.", "Its bands, in r²SCAN+rVV10, touch or overlap only slightly, and that functional can close a real gap."], "on_the_method": {"known_error": "On compounds with a large volume per atom in our tests, it missed measured formation enthalpies by 0.06 eV per atom and volumes by 1.7% on average. Its competing phases and elements may have used any of our builds. Put on one zero, their energies agreed within 0.13 meV per atom in nine of ten, but about one magnetic run in fifty ended in another state."}}, "run_times": {"relaxation_and_ground_state": ["The learned potential PET-MAD, first guess at the structure, which DFT may not use (5 atoms): 12 s on 4 vCPUs (AMD EPYC).", "r²SCAN+rVV10 single point, 5 runs (5 atoms): from 8 s (288 k-points, light settings) to 22 s (320 k-points, spin-polarised) on 4 vCPUs (Intel Xeon), summing to 73 s.", "r²SCAN+rVV10 single point, 9 runs (spin-polarised): from 4 s (10 atoms, 144 k-points, light settings) to 98 s (20 atoms, 192 k-points) on 16 vCPUs, summing to 4.0 min.", "r²SCAN+rVV10 relaxation, 2 runs (spin-polarised, 5 steps): 5 s (5 atoms, 135 k-points) and 45 s (20 atoms, 45 k-points) on 16 vCPUs.", "r²SCAN+rVV10 single point with band energies, 6 runs (5 atoms, 768 k-points, spin-polarised): from 6 s (bands at 15 k-points) to 19 s (bands at 36 k-points) on 16 vCPUs, summing to 88 s.", "Together these used 1.8 vCPU-hours."]}}